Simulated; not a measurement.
{"film": "amorphous In–Ga–Zn oxide (In:Ga:Zn = 1:4:1)", "defect": "none", "method": "Plane-wave PAW DFT in VASP 6.6.1, with the potentials In_d, Ga_d_GW, Zn, O and H, at 450 eV, in a periodic amorphous cell of about 72 metal atoms, made self-consistent at the one k-point (¼, ¼, ¼). Each run begins with a rough one in PBEsol, which in a charged cell gives a BRMIX warning, as it starts from neutral atoms. Every run is a single point at a structure that r²SCAN relaxed in our DFT code, in a cell that a learned potential had quenched. r²SCAN and LAK are meta-GGAs, and HSE06 is a screened hybrid. A shift is a core electron's binding energy, as XPS sees it, less its element's mean in the perfect cell. An initial-state shift has no hole, and is that of the depth of r²SCAN's 1s level, for the metals too. A shift with the hole comes from the cost in total energy of taking an electron from one atom's O 1s, In 3d, Ga 2p or Zn 2p shell and out of the cell, while the valence electrons relax, without spin, and the atoms and the other core electrons are held. That cost less the 1s level's depth is set against its mean over eight O, or two atoms of that metal, drawn at random from the perfect cell, and the difference is added to the initial-state shift. So a cell's drawn atoms of one element have the same mean shift in every method, and the methods' agreement on the metals is partly by construction. The crystals were relaxed in r²SCAN in VASP, and then run likewise. In, Ga and Zn count as bonded to O within 2.65, 2.35 and 2.5 Å, and to H within 2.45, 2.2 and 2.25, and H to O within 1.3.", "film's_making": "The film is modelled by 8 cubic, periodic and stoichiometric cells of 174 atoms, with no surface and no hydrogen of their own. A learned potential cooled each from a melt, at 10 K/ps from 1,900 to 700 K, at no pressure. r²SCAN relaxed the cells to zero pressure, though a cube keeps a shear stress of about 1 GPa, and aged them: it put a vacancy (neutral, and +2) or a proton at each O, or a hydride beside each metal atom, relaxed, undid that and relaxed again, and kept any form that was over 0.04 eV lower with no O–O or metal–metal bond. A wider search can still find lower ones. A sputtered or ALD film isn't made so, and its structure may differ.", "known_errors": "An initial-state shift can have the wrong sign beside a defect: in our first 450 or so defects, r²SCAN's hole added 0.4 to 1.0 eV at a hydroxyl, and took 0.3 to 1.0 eV from a metal with trapped electrons, 0.2 ± 0.1 from a hydride's metal and 0.1 ± 0.2 from an O beside a vacancy. Beside a charged defect that was alone, with no free carriers, the shifts would be roughly 0.2 eV higher for each positive charge and lower for each negative one, which can be 100% of them, and that isn't added. The few drawn atoms leave the zero of the shifts with a hole unsure by about 0.04 eV, or 8% of a shift of 0.5 eV. In five defects' cells, a cutoff of 600 eV or four k-points moved r²SCAN's shifts by at most 0.01 eV, or 2% of their mean size. Between gases, such shifts were within about 5% of those of PySCF with all electrons, though each metal had only two or three gases. No larger cell was tried, and no second code has repeated a film.", "lab_check": "Against hydroxyls' measured O 1s shifts in eight crystalline hydroxides and oxyhydroxides, r²SCAN's were 14% (0.16 eV) off on average, mostly too small, which passes our bar of 25%. LAK's and HSE06's were 12% off. In amorphous InGaZnO₄, ZnGa₂O₄ and ZnAl₂O₄, seven separations of O 1s from a metal's line, less the same in that metal's own oxide, were 92% (0.23 eV) off in r²SCAN, which misses that bar, though the sources themselves scatter by 0.1 to 0.3 eV. The shifts of metal–metal bonds in GaSe and InSe had the right sign and were 33% too small, but are too few for a test. No shift at a vacancy or a hydride was checked.", "series": "XPS shifts: perfect cells of amorphous In–Ga–Zn oxide (In:Ga:Zn = 1:4:1)", "cell": {"name": "cell 5", "atoms": "In12 Ga48 Zn12 O102", "side_Å": 12.86, "film's_density_g/cm³": 5.53}, "atoms": [{"line": "In 3d of atom 0", "neighbours": "O at 2.05, 2.08, 2.13, 2.22, 2.33 and 2.40 Å; nearest metal Ga at 3.06 Å", "initial-state_shift_in_r²SCAN_eV": 0.13, "shift_with_the_hole_eV": {"r²SCAN": 0.12, "LAK": 0.13, "HSE06": 0.15}}, {"line": "In 3d of atom 3", "neighbours": "O at 2.07, 2.09, 2.15, 2.25, 2.30, 2.35 and 2.50 Å; nearest metal Ga at 3.00 Å", "initial-state_shift_in_r²SCAN_eV": -0.5, "shift_with_the_hole_eV": {"r²SCAN": -0.5, "LAK": -0.5, "HSE06": -0.52}}, {"line": "Ga 2p of atom 17", "neighbours": "O at 1.82, 1.85, 1.87 and 1.90 Å; nearest metal Zn at 2.98 Å", "initial-state_shift_in_r²SCAN_eV": -0.04, "shift_with_the_hole_eV": {"r²SCAN": -0.04, "LAK": -0.06, "HSE06": -0.05}}, {"line": "Ga 2p of atom 22", "neighbours": "O at 1.85, 1.87, 1.90 and 1.90 Å; nearest metal Ga at 3.08 Å", "initial-state_shift_in_r²SCAN_eV": 0.27, "shift_with_the_hole_eV": {"r²SCAN": 0.28, "LAK": 0.29, "HSE06": 0.28}}, {"line": "Zn 2p of atom 61", "neighbours": "O at 1.99, 2.04, 2.04, 2.07 and 2.08 Å; nearest metal Ga at 2.94 Å", "initial-state_shift_in_r²SCAN_eV": -0.64, "shift_with_the_hole_eV": {"r²SCAN": -0.63, "LAK": -0.64, "HSE06": -0.62}}, {"line": "Zn 2p of atom 66", "neighbours": "O at 2.02, 2.03, 2.06, 2.07 and 2.14 Å; nearest metal Ga at 2.72 Å", "initial-state_shift_in_r²SCAN_eV": -0.41, "shift_with_the_hole_eV": {"r²SCAN": -0.43, "LAK": -0.42, "HSE06": -0.43}}, {"line": "O 1s of atom 73", "neighbours_(and_how_many_O_each_metal_has)": "Ga at 1.84 Å (4 O), Ga at 1.87 Å (4 O), Zn at 2.00 Å (4 O), In at 2.34 Å (5 O)", "initial-state_shift_in_r²SCAN_eV": 0.86, "shift_with_the_hole_eV": {"r²SCAN": 0.93, "LAK": 0.92, "HSE06": 0.98}}, {"line": "O 1s of atom 82", "neighbours_(and_how_many_O_each_metal_has)": "Ga at 1.84 Å (4 O), Ga at 1.86 Å (4 O), Ga at 2.05 Å (5 O), In at 2.50 Å (7 O)", "initial-state_shift_in_r²SCAN_eV": 0.5, "shift_with_the_hole_eV": {"r²SCAN": 0.56, "LAK": 0.56, "HSE06": 0.58}}, {"line": "O 1s of atom 93", "neighbours_(and_how_many_O_each_metal_has)": "Ga at 1.90 Å (4 O), Ga at 1.91 Å (5 O), In at 2.18 Å (5 O)", "initial-state_shift_in_r²SCAN_eV": 0.38, "shift_with_the_hole_eV": {"r²SCAN": 0.27, "LAK": 0.3, "HSE06": 0.29}}, {"line": "O 1s of atom 108", "neighbours_(and_how_many_O_each_metal_has)": "Ga at 1.82 Å (4 O), Ga at 1.85 Å (4 O), Zn at 2.22 Å (5 O)", "initial-state_shift_in_r²SCAN_eV": 0.25, "shift_with_the_hole_eV": {"r²SCAN": 0.34, "LAK": 0.36, "HSE06": 0.36}}, {"line": "O 1s of atom 114", "neighbours_(and_how_many_O_each_metal_has)": "Ga at 1.83 Å (5 O), Ga at 1.85 Å (5 O), In at 2.35 Å (7 O)", "initial-state_shift_in_r²SCAN_eV": -0.82, "shift_with_the_hole_eV": {"r²SCAN": -0.76, "LAK": -0.75, "HSE06": -0.78}}, {"line": "O 1s of atom 117", "neighbours_(and_how_many_O_each_metal_has)": "Zn at 1.89 Å (4 O), In at 2.01 Å (5 O), In at 2.12 Å (6 O)", "initial-state_shift_in_r²SCAN_eV": -0.36, "shift_with_the_hole_eV": {"r²SCAN": -0.51, "LAK": -0.53, "HSE06": -0.51}}, {"line": "O 1s of atom 144", "neighbours_(and_how_many_O_each_metal_has)": "Ga at 1.81 Å (4 O), Zn at 1.89 Å (4 O), Zn at 1.98 Å (5 O)", "initial-state_shift_in_r²SCAN_eV": -0.44, "shift_with_the_hole_eV": {"r²SCAN": -0.36, "LAK": -0.37, "HSE06": -0.41}}, {"line": "O 1s of atom 171", "neighbours_(and_how_many_O_each_metal_has)": "Ga at 1.84 Å (4 O), Zn at 2.04 Å (5 O), Ga at 2.18 Å (5 O), In at 2.27 Å (6 O)", "initial-state_shift_in_r²SCAN_eV": -0.43, "shift_with_the_hole_eV": {"r²SCAN": -0.54, "LAK": -0.56, "HSE06": -0.57}}], "initial-state_shifts_of_all_its_atoms_in_r²SCAN_eV": {"In": {"atoms": 12, "standard_deviation": 0.36, "least": -0.55, "most": 0.52, "mean_by_neighbours,_where_three_or_more_have_them": {"the 7 with 5 O": 0.2, "the 4 with 6 O": -0.23}}, "Ga": {"atoms": 48, "standard_deviation": 0.32, "least": -0.52, "most": 0.7, "mean_by_neighbours,_where_three_or_more_have_them": {"the 30 with 4 O": 0.07, "the 17 with 5 O": -0.12}}, "Zn": {"atoms": 12, "standard_deviation": 0.32, "least": -0.64, "most": 0.33, "mean_by_neighbours,_where_three_or_more_have_them": {"the 7 with 4 O": 0.11, "the 5 with 5 O": -0.15}}, "O": {"atoms": 102, "standard_deviation": 0.45, "least": -0.84, "most": 1.21, "mean_by_neighbours,_where_three_or_more_have_them": {"the 13 with Ga2Zn": -0.24, "the 4 with Ga2Zn2": 0.33, "the 21 with Ga3": 0.23, "the 4 with Ga3Zn": 0.25, "the 3 with GaZn2": -0.65, "the 5 with In2Ga": -0.14, "the 24 with InGa2": 0.02, "the 7 with InGa2Zn": 0.28, "the 5 with InGa3": -0.1, "the 11 with InGaZn": -0.37}}}, "mean_binding_energy_of_O_1s_less_a_metal_line's,_less_the_same_in_its_crystalline_oxide_eV": {"In 3d, against In₂O₃": {"r²SCAN": 0.12, "LAK": 0.11, "HSE06": 0.11}, "Ga 2p, against β-Ga₂O₃": {"r²SCAN": -0.25, "LAK": -0.23, "HSE06": -0.27}, "Zn 2p, against ZnO": {"r²SCAN": -0.21, "LAK": -0.2, "HSE06": -0.14}}, "mean_seconds_for_one_hole_on_16_vCPUs,_with_the_last_two_starting_from_r²SCAN's_orbitals": {"the start in PBEsol": 294, "r²SCAN": 453, "LAK": 463, "HSE06": 3031}, "run_times": ["r²SCAN ground state, with core levels and field gradients, in VASP (174 atoms): 490 s on 16 vCPUs (Intel Xeon).", "single points with a core hole in r²SCAN, then LAK, then HSE06, in VASP, 14 runs (174 atoms): 2,735 to 5,659 s each on 16 vCPUs (AMD EPYC, Intel Xeon).", "LAK ground state, with core levels and field gradients, in VASP (174 atoms): 801 s on 16 vCPUs (Intel Xeon).", "HSE06 ground state, with core levels and field gradients, in VASP (174 atoms): 3,892 s on 16 vCPUs (AMD EPYC)."]}